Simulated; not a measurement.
{"formula": "NaBaIr", "space_group": "R-3m", "property": "plasma frequency and Fermi velocity", "method": {"name": "r²SCAN", "program": "The DFT code and BoltzTraP2 26.3.1", "known_error": "In our tests on 28 metals, its plasma frequencies missed the measured ones by 13% in the median and were mostly too high, most of all in the magnets Fe and FeSn, at 1.7 and 2.6 times the measured."}, "notes": ["BoltzTraP2 interpolated the bands from 968 irreducible k-points. The sums over the Fermi surface are at 300 K, without spin–orbit coupling. The plasma frequency is Drude's, unscreened. All electrons are taken to have one mean free path λ, which isn't calculated. Correlations that make electrons heavier are left out.", "These are the figures of the magnetic order that is given, and can change much with that order.", "The remaining notes are on the crystal's structure and ground state.", "The magnetic orders were compared without spin–orbit coupling, which is strong on Ir, and can change which is lowest."], "caution": "The crystal's structure or ground state is in some doubt; see the notes after the results.", "values": {"plasma_frequency_eV": 3.22, "rms_fermi_velocity_1e5_m_per_s": 4.95, "resistivity_times_mean_free_path_1e-16_ohm_m2": 25.6, "lowest_plasma_frequency_eV": 0.43, "highest_plasma_frequency_eV": 3.93, "resistivity_times_mean_free_path_along_best_axis_1e-16_ohm_m2": 17.2, "resistivity_times_mean_free_path_along_worst_axis_1e-16_ohm_m2": null}, "structure": {"cell": {"a": 4.367, "c": 43.43}, "sites": [["Na", "6c", 0, 0, 0.1989], ["Ba", "6c", 0, 0, 0.0492], ["Ir", "6c", 0, 0, 0.3333]], "relaxed_in": "r²SCAN", "starting_structure": "a calculated one from the Alexandria database"}, "ground_state": {"method": "r²SCAN", "program": "dft", "energy_above_hull_meV_per_atom": 24, "magnetic_order": "antiferromagnetic", "kind_of_order_is_decided_in_this_method": false}, "notes_on_the_results": {"notes": ["The plasma frequency is 3.93 eV in the ab plane and 0.43 along c, with a root mean square of 3.22. On their own k-mesh, these sums have 0.65 states per eV and atom at the Fermi level.", "The resistivity times λ is 17.2 × 10⁻¹⁶ Ω m² in the ab plane and 1200 along c, with a harmonic mean of 25.6. A product of over 999 isn't given as a value, since it is only rough, and the k-mesh's noise can make it far too low.", "The remaining notes are on the crystal's structure and ground state.", "The magnetic order is undecided, since the lowest states are too close to rank with confidence. DFT often gives a metal weak moments that the real one lacks, so this one's may not be real."]}, "run_times": {"this_property": ["r²SCAN single point with band energies, 10 runs (12 atoms, 256 k-points, spin-polarised): from 28 s (bands at 24 k-points) to 2.9 min (bands at 484 k-points) on 16 vCPUs, summing to 14 min.", "BoltzTraP2, band interpolation and Boltzmann transport, 5 runs (12 atoms, 22 bands): from 5 s (24 irreducible k-points) to 16 s (968 irreducible k-points) on 4 vCPUs (Intel Xeon), summing to 44 s.", "Together these used 3.9 vCPU-hours."]}}